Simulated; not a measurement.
{"formula": "TlCuIF2", "space_group": "P2_1/m", "property": "magnetic ground state among collinear orders", "method": {"name": "r²SCAN", "program": "dft", "known_error": "On insulators without a U in our tests, it told rightly whether a magnet has a net moment or is an antiferromagnet in 124 of 135, missed measured ordered moments by 0.4 μB on average, and gave an order to 9 of 22 that really have none. Its competing phases and elements may have used any of our builds. Put on one zero, their energies agreed within 0.13 meV per atom in nine of ten, but about one magnetic run in fifty ended in another state."}, "notes": ["The moments are spins alone, and a site's is that within a sphere whose radius is about 0.4 of its atom's shortest bond.", "The values with spin–orbit coupling rest on a further run, with no atom moved and the spins started along c. All the others leave it out.", "r²SCAN binds monovalent Cu in halides too weakly against divalent Cu and the metal, by 0.3 to 0.5 eV for each Cu atom in our tests against measurement. So it makes the real CuCl, CuBr and CuI unstable, and halides with less Cu too stable.", "With spin–orbit coupling a gap in r²SCAN is usually too narrow, so it needn't be nearer the real one than the gap without."], "caution": "Some of these results are doubtful; see the notes after them.", "values": {"magnetic_order": "ferromagnetic", "kind_of_order_is_decided_in_this_method": false, "net_moment_μB_per_formula_unit": 1.0, "magnetisation_T": 0.11, "site_moments_μB": {"Cu": 0.59, "I": 0.17, "F": 0.07}, "with_spin_orbit": {"sizes_of_spin_moments_μB": {"Cu": 0.58, "I": 0.16}, "net_spin_moment_μB_per_formula_unit": 0.98}, "without_it_on_the_same_k_points": {"sizes_of_spin_moments_μB": {"Cu": 0.59, "I": 0.17}, "net_spin_moment_μB_per_formula_unit": 1.0}, "list_of_orders_from_another_structure_or_filling": [{"order": "spins opposed in all of the Cu–Cu pairs at 3.96 Å, none at 5.70 Å and half at 6.88 Å", "energy_meV_per_magnetic_atom": -7.1}, {"order": "parallel spins", "energy_meV_per_magnetic_atom": 0}, {"order": "spins opposed in none of the Cu–Cu pairs at 3.96 Å, none at 5.70 Å and all at 6.88 Å", "energy_meV_per_magnetic_atom": 0.4}, {"order": "spins opposed in half of the Cu–Cu pairs at 3.96 Å, half at 5.70 Å and all at 6.88 Å", "energy_meV_per_magnetic_atom": 4.0}, {"order": "spins opposed in all of the Cu–Cu pairs at 3.96 Å, all at 5.70 Å and all at 6.88 Å", "energy_meV_per_magnetic_atom": 8.9}]}, "structure": {"cell": {"a": 4.25, "b": 7.871, "c": 6.726, "beta": 104.52}, "sites": [["Tl", "2e", 0.287, 0.25, 0.5611], ["Cu", "2a", 0, 0, 0], ["I", "2e", 0.6224, 0.25, 0.0958], ["F", "4f", 0.1341, 0.5524, 0.2743]], "relaxed_in": "r²SCAN", "starting_structure": "a calculated one from the Alexandria database"}, "ground_state": {"method": "r²SCAN", "program": "dft", "energy_above_hull_meV_per_atom": 61}, "notes_on_the_results": {"notes": ["By their coarse meshes of k-points, the list's energies can be several meV off.", "The runs in the list of orders had another structure, spin state or filling of the orbitals than the ground state, so their energies don't measure the coupling of its spins.", "The crystal's relaxation began in space group Cmcm with 10 atoms in the primitive cell, and didn't keep that symmetry.", "The magnetic order is undecided, since an order that lay near or below parallel spins in rougher runs has no final run on this structure. The values are for the lowest that has one. The pairs that I bridges at over 140° are Cu–I–Cu at 5.79 Å (154°).", "This is the lowest state found from ten collinear starts. The list's distances and energies, per Cu, are from rougher runs with fewer k-points, on the structure to which parallel spins first relaxed. With the two compared states relaxed and with the full k-points, the best other state lies 4.9 meV per Cu higher. The list leaves out further states, from +4.1 up. In the list, the states at 0, +0.4 and +4.0 are metals.", "Parallel spins gain 57 meV per Cu by a distortion that changes the crystal's symmetry, to which an opposed order led.", "Another order, which lay 0.4 meV per Cu above parallel spins in the rougher runs, has no final run on this state's structure. So their lead may be smaller.", "Without a U, the gap in r²SCAN of a compound with moments on an open d shell can be several times too narrow."]}}